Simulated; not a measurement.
{"formula": "HgRuBr2F4", "space_group": "C2/m", "property": "magnetic ground state among collinear orders", "method": {"name": "r²SCAN+rVV10", "program": "dft", "known_error": "On insulators without a U in our tests, it told rightly whether a magnet has a net moment or is an antiferromagnet in 124 of 135, missed measured ordered moments by 0.4 μB on average, and gave an order to 9 of 22 that really have none. Its competing phases and elements may have used any of our builds. Put on one zero, their energies agreed within 0.13 meV per atom in nine of ten, but about one magnetic run in fifty ended in another state."}, "notes": ["The moments are spins alone, and a site's is that within a sphere whose radius is about 0.4 of its atom's shortest bond. That holds only a third to three quarters of a 4d or 5d ion's spin.", "The values with spin–orbit coupling rest on a further run, with no atom moved and the spins started along c. All the others leave it out.", "Without a U, the gap in r²SCAN+rVV10 of a compound with moments on an open d shell can be several times too narrow.", "The magnetic orders were compared without spin–orbit coupling, which is strong on Ru, and can change which is lowest."], "caution": "Some of these results are doubtful; see the notes after them.", "values": {"magnetic_order": "antiferromagnetic", "kind_of_order_is_decided_in_this_method": true, "net_moment_μB_per_formula_unit": 0.0, "site_moments_μB": {"Ru": [1.14, -1.14], "F": [0.08, -0.08]}, "with_spin_orbit": {"sizes_of_spin_moments_μB": {"Ru": 1.14}}, "without_it_on_the_same_k_points": {"sizes_of_spin_moments_μB": {"Ru": 1.14}}, "list_of_orders": [{"order": "the ground state's order (spins opposed in all of the Ru–Ru pairs at 4.93 Å and all at 5.76 Å)", "energy_meV_per_magnetic_atom": -3.7}, {"order": "spins opposed in none of the Ru–Ru pairs at 4.93 Å and all at 5.76 Å", "energy_meV_per_magnetic_atom": -3.7}, {"order": "spins opposed in none of the Ru–Ru pairs at 4.93 Å and half at 5.76 Å", "energy_meV_per_magnetic_atom": -2.4}, {"order": "spins opposed in all of the Ru–Ru pairs at 4.93 Å and half at 5.76 Å", "energy_meV_per_magnetic_atom": -2.0}, {"order": "parallel spins", "energy_meV_per_magnetic_atom": 0}]}, "structure": {"cell": {"a": 8.998, "b": 7.194, "c": 4.931, "beta": 117.8}, "sites": [["Hg", "2a", 0, 0, 0], ["Ru", "2d", 0, 0.5, 0.5], ["Br", "4i", 0.2342, 0, 0.5354], ["F", "8j", 0.083, 0.3087, 0.8036]], "relaxed_in": "r²SCAN+rVV10", "starting_structure": "a calculated one, made by putting other elements into a structure from the Materials Project or the Crystallography Open Database and relaxing it with the learned potential PET-OMat"}, "ground_state": {"method": "r²SCAN+rVV10", "program": "dft", "energy_above_hull_meV_per_atom": 4}, "notes_on_the_results": {"notes": ["By their coarse meshes of k-points, the list's energies can be several meV off.", "The crystal's relaxation began in space group P-1 with 8 atoms in the primitive cell, and ended within 0.03 Å of the higher symmetry of space group C2/m.", "The crystal's strongest bonds, judged by their lengths, formed layers before its relaxation, and now form a three-dimensional network.", "Spins are opposed in all of the Ru–Ru pairs at 4.93 Å and in all at 5.76 Å.", "This is the lowest state found from 11 collinear starts. The list's distances and energies, per Ru, are from rougher runs with fewer k-points, on the structure relaxed from parallel spins. With the two compared states relaxed and with the full k-points, this state lies 3.7 meV per Ru below parallel spins. The list leaves out further states, from −0.8 up."]}}